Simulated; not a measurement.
{"stack_from_the_bottom_up": "Ru(0001) | 7 atomic planes of Ta-terminated WC-type TaN(0001) | Ru(0001)", "subject": "The electrical resistance and the adhesion of a thin crystalline layer between two conductors, as at the floor of a via in a chip's wiring.", "series": ["Conductors on both sides of 7 atomic planes of Ta-terminated WC-type TaN(0001) (what changes is the conductor, and with it the match of the lattices)", "Films of Ta-terminated WC-type TaN(0001) between two crystals of Ru(0001) (what changes is the film's thickness)", "Liners between two crystals of Ru(0001) (what changes is the liner, which is one sheet, a film of about 1 nm, or a few such films)"], "method": {"structure": "Plane-wave PAW r²SCAN in our DFT code, at 0 K, with a smooth cutoff centred on 510 eV and no spin–orbit coupling. The slab has 251 atoms and 100 Å², with vacuum beyond it and a dipole correction. Its crystals share one plane lattice, at which each bulk was relaxed along the normal. Each lead's outer planes keep that bulk's spacing, and the upper ones move as one block. The rest was relaxed with 8 k-points in the plane and 0.2 eV of Gaussian smearing, without spin.", "search": "The learned potentials PET-MAD-XS and PET-MAD proposed forms, in 360 relaxations and short anneals. Those varied each crystal's translation and twin, and the number of each lead's atoms at its face (by whole formula units), which come from or go to its bulk. 2 of 2 independent searches ended within 0.01 J/m² of PET-MAD's lowest. r²SCAN relaxed 4 forms, and the lowest that kept both leads' crystals whole is given. The faces, their terminations and orientation, and the repeat were chosen, and not searched. The interfaces were kept sharp, so mixing and reaction weren't tried.", "resistance": "Landauer transmission at zero bias between two semi-infinite perfect crystals, from plane-wave PAW DFT in our DFT code, in r²SCAN, PBEsol and LAK (the meta-GGA of Lebeda, Aschebrock and Kümmel), all on one structure. The junction's potential comes from a slab of 427 atoms, with about 15 Å or more of each crystal, k-points that span 38 Å or more, a Gaussian smearing of 0.1 eV and no search for lower electronic states. Each crystal's potential comes from a bulk run of its own. The plane waves fade out smoothly around 510 eV in r²SCAN, 480 eV in PBEsol and 570 eV in LAK. The conductance per area, G, is averaged over the electrons' energies at 300 K, with the atoms at rest, and is summed over 363 inequivalent k-points in r²SCAN, which the program refined. With G₁ and G₂ the perfect crystals' ballistic conductances, the specific resistance is 1/G − (1/G₁ + 1/G₂)/2, a formula that takes the arriving electrons' directions to be randomised. 1 fΩ m² is 10⁻¹⁵ Ω m².", "adhesion": "The work of adhesion parts two materials. A bare lead is left with a perfect, pure face, for which any atoms come from or go to its bulk, and a film stays on its other side. The stack has the same layers from both ends, so only its upper side was parted. Each half keeps the stack's plane lattice, and was shaken and relaxed by r²SCAN, with no search for reconstructions. The energies are single points with 16 k-points and 0.15 eV of smearing, extrapolated to none, each with a search for lower electronic states, which tries other magnetic orders in r²SCAN only. PBEsol and RPBE use r²SCAN's structures, scaled evenly to their own mean volume of the two leads."}, "checks_and_errors": {"resistance": "This method missed its lab check. On sharp joins of 27 pairs of elemental metals, the main method differed from the resistances measured in cold, mostly sputtered multilayers by a factor of 1.8 on average, with 16 too high, and several off by over threefold. A magnet counted by a quarter of the sum of its two spins' resistances. Without the 4 pairs that mix most in those samples the mean factor was 1.6. Where two pairs' measurements differ by over 75%, it ordered them rightly 83% of the time. Through a layer of h-BN it was many orders of magnitude under the one measurement, whose transferred sheet may not have been in clean contact. We found no usable measurement for a conducting liner, a residue or a compound's join. As a second code, SIESTA with TBtrans repeated 88 of our smaller junctions in PBEsol, on the same structures and by the same formula. Of those, 53 had a liner or residue, and 81 were drawn at random. It gave no result on 2 more. It hadn't finished 2 more. Our DFT code's whole resistance differed from SIESTA's by a median 1.9%, and by at most 17%.", "adhesion": "Works of adhesion missed our lab check, on 12 similar pairs, nearly all with Cu. Clean cells at 0 K differed from the measurements, most of which were made hot, by 99% of their size on average (10 too high).", "our_tests_of_these_stacks": "In 12 stacks, longer leads with refined k-points moved the resistance by under 4%, but by 9% through graphene. In eight, denser k-points moved the work by under 1%. Relaxing 4 Å more of each lead moved the work by up to 3%, and the resistance by up to 4% in six joins and by 5, 9 and 21% through three crystalline films. In 11 such stacks drawn at random, a search of twice the effort from another seed found a form over 0.01 J/m² lower once, by 0.08 J/m². The match matters more: Mo(001) | TiN(001) | Mo(001) had about three times the resistance and twice the adhesion with Mo[100] along TiN[110], atom for atom, as with their cube axes aligned, at 8:9 cells.", "limits": "The film has no vacancies or grain boundaries, and its atoms are at rest, so it lacks a real film's own resistivity, and its resistance needn't rise with its thickness. A real liner is often amorphous, off its formula or oxidised. A small repeat has no widely spaced misfit dislocations, and fixes the crystals' orientation and strain."}, "layers_in_r²SCAN": {"lower Ru": {"crystal": "hcp", "surface_cells": 16, "principal_strains_in_the_plane_percent": [-0.7, -0.7], "strain_along_the_normal_percent": 0.4}, "TaN": {"crystal": "WC type", "surface_cells": 13, "principal_strains_in_the_plane_percent": [1.4, 1.4], "height_from_its_lowest_atom_to_its_highest_A": 8.66, "mean_and_largest_distance_of_an_atom_from_its_crystal's_site_A": [0.03, 0.12], "least_angle_between_its_closest_rows_of_metal_atoms_and_those_of_the_crystal_below_deg": 14}, "upper Ru": {"crystal": "hcp", "surface_cells": 16, "principal_strains_in_the_plane_percent": [-0.7, -0.7], "strain_along_the_normal_percent": 0.4, "least_angle_between_its_closest_rows_of_metal_atoms_and_those_of_the_crystal_below_deg": 14}, "atoms_added_to_the_lower_and_the_upper_lead's_perfect_face": [0, 0]}, "resistance": {"by_method": {"r²SCAN": {"specific_resistance_fOhm_m2": 40.1, "conductance_per_fOhm_m2": 0.02458, "perfect_crystal's_ballistic_conductance_per_fOhm_m2": 1.69, "percent_of_channels_reflected": 98.5, "program's_estimate_of_the_k_sum's_error_in_the_conductance_percent": 0.9}, "PBEsol": {"specific_resistance_fOhm_m2": 35.2, "conductance_per_fOhm_m2": 0.02793, "perfect_crystal's_ballistic_conductance_per_fOhm_m2": 1.68, "percent_of_channels_reflected": 98.3, "program's_estimate_of_the_k_sum's_error_in_the_conductance_percent": 1.0}, "LAK": {"specific_resistance_fOhm_m2": 39.7, "conductance_per_fOhm_m2": 0.02482, "perfect_crystal's_ballistic_conductance_per_fOhm_m2": 1.7, "percent_of_channels_reflected": 98.5, "program's_estimate_of_the_k_sum's_error_in_the_conductance_percent": 0.9}}, "range_across_methods_as_percent_of_their_mean": 12.8, "what_it_adds_to_a_via_of_10_by_10_nm_in_r²SCAN_ohm": 401}, "adhesion": {"TaN | upper Ru": {"work_of_adhesion_J_m2": {"r²SCAN": 5.56, "PBEsol": 5.75, "RPBE": 4.82}, "work_functions_of_the_parted_faces_in_r²SCAN_eV": {"lower half": 5.08, "upper half": 4.99}}}, "with_copper_for_comparison": {"Cu(111) | 7 atomic planes of Ta-terminated WC-type TaN(0001) | Cu(111)": {"specific_resistance_fOhm_m2": {"r²SCAN": 188, "PBEsol": 101, "LAK": 342}, "work_of_adhesion_J_m2": {"r²SCAN": 3.85, "PBEsol": 4.03, "RPBE": 3.15}}}, "bonds_and_charges_in_r²SCAN": {"lower Ru | TaN": {"spacing_of_the_two_first_layers_A": 2.3, "their_ranges_of_heights_A": [0.17, 0.02], "pairs_of_the_two_materials": {"Ru-N": {"shortest_A": 3.75}, "Ru-Ta": {"shortest_A": 2.5, "within_3.48_A": {"per_nm2": 48.0, "mean_A": 2.94}}}, "atoms_at_the_interface": {"lower Ru": {"Ru": {"atoms": 16, "mean_bader_charge_e": -0.33}}, "TaN": {"Ta": {"atoms": 13, "mean_bader_charge_e": 1.23}}}}, "TaN | upper Ru": {"spacing_of_the_two_first_layers_A": 2.3, "their_ranges_of_heights_A": [0.02, 0.16], "pairs_of_the_two_materials": {"N-Ru": {"shortest_A": 3.75}, "Ta-Ru": {"shortest_A": 2.5, "within_3.48_A": {"per_nm2": 48.0, "mean_A": 2.94}}}, "atoms_at_the_interface": {"TaN": {"Ta": {"atoms": 13, "mean_bader_charge_e": 1.23}}, "upper Ru": {"Ru": {"atoms": 16, "mean_bader_charge_e": -0.33}}}}, "the leads' deeper relaxed planes": {"lower Ru": {"Ru": {"atoms": 32, "mean_bader_charge_e": 0.0}}, "upper Ru": {"Ru": {"atoms": 32, "mean_bader_charge_e": 0.0}}}, "net_bader_charge_e_per_nm2": {"lower Ru": -5.2, "TaN": 10.5, "upper Ru": -5.2}}, "notes": ["r²SCAN found moments of up to 0.4 μB in the lower half, counting the slab's far faces. The other methods' single points lost them, so those moments may be an artefact of r²SCAN."], "structure": {"about": "The relaxed slab. Its first 32 atoms and its next 32 are perfect crystal, which the lower and the upper lead continue.", "cell_A": [[10.7408, 0.0, 0.0], [-5.3704, 9.3018, 0.0], [0.0, 0.0, 44.0]], "atoms_A": [["Ru", 0.0, 0.0, 8.639], ["Ru", -1.343, 2.325, 8.639], ["Ru", -2.685, 4.651, 8.639], ["Ru", -4.028, 6.976, 8.639], ["Ru", 2.685, 0.0, 8.639], ["Ru", 1.343, 2.325, 8.639], ["Ru", 0.0, 4.651, 8.639], ["Ru", -1.343, 6.976, 8.639], ["Ru", 5.37, 0.0, 8.639], ["Ru", 4.028, 2.325, 8.639], ["Ru", 2.685, 4.651, 8.639], ["Ru", 1.343, 6.976, 8.639], ["Ru", 8.056, 0.0, 8.639], ["Ru", 6.713, 2.325, 8.639], ["Ru", 5.37, 4.651, 8.639], ["Ru", 4.028, 6.976, 8.639], ["Ru", -4.028, 8.527, 6.5], ["Ru", 0.0, 1.55, 6.5], ["Ru", -1.343, 3.876, 6.5], ["Ru", -2.685, 6.201, 6.5], ["Ru", -1.343, 8.527, 6.5], ["Ru", 2.685, 1.55, 6.5], ["Ru", 1.343, 3.876, 6.5], ["Ru", 0.0, 6.201, 6.5], ["Ru", 1.343, 8.527, 6.5], ["Ru", 5.37, 1.55, 6.5], ["Ru", 4.028, 3.876, 6.5], ["Ru", 2.685, 6.201, 6.5], ["Ru", 4.028, 8.527, 6.5], ["Ru", 8.056, 1.55, 6.5], ["Ru", 6.713, 3.876, 6.5], ["Ru", 5.37, 6.201, 6.5], ["Ru", 4.752, 2.143, 34.723], ["Ru", 0.724, 9.119, 34.723], ["Ru", 2.066, 6.794, 34.723], ["Ru", 3.409, 4.468, 34.723], ["Ru", 2.066, 2.143, 34.723], ["Ru", -1.961, 9.119, 34.723], ["Ru", -0.619, 6.794, 34.723], ["Ru", 0.724, 4.468, 34.723], ["Ru", -0.619, 2.143, 34.723], ["Ru", -4.647, 9.119, 34.723], ["Ru", -3.304, 6.794, 34.723], ["Ru", -1.961, 4.468, 34.723], ["Ru", 7.437, 2.143, 34.723], ["Ru", 3.409, 9.119, 34.723], ["Ru", 4.752, 6.794, 34.723], ["Ru", 6.094, 4.468, 34.723], ["Ru", 6.094, 1.367, 36.862], ["Ru", 2.066, 8.344, 36.862], ["Ru", 3.409, 6.018, 36.862], ["Ru", 4.752, 3.693, 36.862], ["Ru", 3.409, 1.367, 36.862], ["Ru", -0.619, 8.344, 36.862], ["Ru", 0.724, 6.018, 36.862], ["Ru", 2.066, 3.693, 36.862], ["Ru", 0.724, 1.367, 36.862], ["Ru", -3.304, 8.344, 36.862], ["Ru", -1.961, 6.018, 36.862], ["Ru", -0.619, 3.693, 36.862], ["Ru", 8.779, 1.367, 36.862], ["Ru", 4.752, 8.344, 36.862], ["Ru", 6.094, 6.018, 36.862], ["Ru", 7.437, 3.693, 36.862], ["Ru", -4.069, 8.612, 15.043], ["Ru", -0.106, 1.502, 15.096], ["Ru", -1.344, 3.875, 15.111], ["Ru", -2.646, 6.276, 15.096], ["Ru", -1.363, 8.565, 15.091], ["Ru", 2.725, 1.545, 15.092], ["Ru", 1.389, 3.807, 15.095], ["Ru", 0.093, 6.134, 15.091], ["Ru", 1.286, 8.447, 15.041], ["Ru", 5.341, 1.515, 15.092], ["Ru", 4.122, 3.871, 15.044], ["Ru", 2.785, 6.118, 14.945], ["Ru", 3.901, 8.482, 14.947], ["Ru", 7.968, 1.544, 15.095], ["Ru", 6.723, 3.988, 15.094], ["Ru", 5.394, 6.332, 14.951], ["Ru", 10.702, 0.015, 12.889], ["Ru", 9.37, 2.335, 12.925], ["Ru", -2.664, 4.671, 12.925], ["Ru", -3.998, 7.007, 12.886], ["Ru", 2.68, 0.008, 12.924], ["Ru", 1.318, 2.306, 12.936], ["Ru", 0.005, 4.622, 12.924], ["Ru", -1.313, 6.966, 12.934], ["Ru", 5.365, -0.007, 12.925], ["Ru", 4.036, 2.326, 12.926], ["Ru", 2.698, 4.61, 12.884], ["Ru", 1.349, 6.937, 12.888], ["Ru", 8.014, 0.011, 12.884], ["Ru", 6.706, 2.357, 12.935], ["Ru", 5.401, 4.678, 12.89], ["Ru", 4.03, 6.977, 12.836], ["Ru", -4.03, 8.538, 10.777], ["Ru", -0.012, 1.555, 10.785], ["Ru", -1.344, 3.876, 10.787], ["Ru", -2.672, 6.206, 10.783], ["Ru", -1.344, 8.524, 10.791], ["Ru", 2.683, 1.553, 10.791], ["Ru", 1.338, 3.862, 10.783], ["Ru", 0.002, 6.189, 10.784], ["Ru", 1.332, 8.519, 10.775], ["Ru", 5.372, 1.551, 10.791], ["Ru", 4.038, 3.87, 10.776], ["Ru", 2.682, 6.184, 10.758], ["Ru", 4.014, 8.538, 10.758], ["Ru", 8.044, 1.56, 10.783], ["Ru", 6.722, 3.883, 10.785], ["Ru", 5.386, 6.207, 10.759], ["Ta", -3.401, 7.847, 17.356], ["Ta", 4.548, 8.671, 17.356], ["Ta", 6.978, 0.103, 17.356], ["Ta", 4.025, 0.769, 17.374], ["Ta", 1.161, 1.513, 17.355], ["Ta", 9.028, 2.229, 17.376], ["Ta", 6.103, 2.877, 17.355], ["Ta", 3.126, 3.657, 17.356], ["Ta", 0.256, 4.371, 17.373], ["Ta", -2.586, 5.008, 17.375], ["Ta", 5.238, 5.666, 17.357], ["Ta", 2.288, 6.57, 17.354], ["Ta", -0.561, 7.217, 17.352], ["N", 2.378, 0.277, 18.817], ["N", -0.498, 1.02, 18.843], ["N", 7.352, 1.739, 18.845], ["N", 4.424, 2.439, 18.816], ["N", 1.521, 3.163, 18.843], ["N", -1.348, 3.869, 18.865], ["N", 6.502, 4.559, 18.843], ["N", 3.579, 5.31, 18.807], ["N", 0.696, 6.027, 18.837], ["N", -2.172, 6.704, 18.844], ["N", 5.683, 7.413, 18.811], ["N", 2.811, 8.186, 18.807], ["N", -0.097, 8.89, 18.814], ["Ta", -3.411, 7.914, 20.241], ["Ta", 4.445, 8.638, 20.238], ["Ta", 6.923, 0.061, 20.238], ["Ta", 4.025, 0.767, 20.241], ["Ta", 1.137, 1.479, 20.247], ["Ta", 8.988, 2.2, 20.257], ["Ta", 6.085, 2.914, 20.246], ["Ta", 3.19, 3.631, 20.238], ["Ta", 0.304, 4.35, 20.25], ["Ta", -2.59, 5.057, 20.255], ["Ta", 5.256, 5.772, 20.237], ["Ta", 2.37, 6.502, 20.23], ["Ta", -0.52, 7.212, 20.239], ["N", 2.373, 0.284, 21.683], ["N", -0.512, 1.006, 21.689], ["N", 7.331, 1.725, 21.688], ["N", 4.435, 2.435, 21.681], ["N", 1.55, 3.149, 21.682], ["N", -1.347, 3.869, 21.69], ["N", 6.494, 4.583, 21.687], ["N", 3.607, 5.301, 21.673], ["N", 0.72, 6.021, 21.672], ["N", -2.177, 6.73, 21.682], ["N", 5.673, 7.444, 21.681], ["N", 2.789, 8.17, 21.673], ["N", -0.104, 8.881, 21.674], ["Ta", -3.418, 7.917, 23.125], ["Ta", 4.437, 8.646, 23.124], ["Ta", 6.918, 0.058, 23.116], ["Ta", 4.027, 0.759, 23.121], ["Ta", 1.141, 1.48, 23.128], ["Ta", 8.989, 2.205, 23.128], ["Ta", 6.088, 2.915, 23.123], ["Ta", 3.199, 3.628, 23.117], ["Ta", 0.311, 4.347, 23.112], ["Ta", -2.591, 5.06, 23.123], ["Ta", 5.253, 5.778, 23.121], ["Ta", 2.369, 6.499, 23.104], ["Ta", -0.522, 7.205, 23.107], ["N", 2.379, 0.257, 24.552], ["N", -0.493, 1.028, 24.555], ["N", 7.338, 1.733, 24.548], ["N", 4.443, 2.424, 24.546], ["N", 1.568, 3.166, 24.522], ["N", -1.324, 3.885, 24.522], ["N", 6.487, 4.586, 24.548], ["N", 3.586, 5.312, 24.516], ["N", 0.719, 6.017, 24.497], ["N", -2.172, 6.707, 24.522], ["N", 5.644, 7.457, 24.551], ["N", 2.763, 8.174, 24.518], ["N", -0.104, 8.851, 24.516], ["Ta", -3.439, 7.813, 26.005], ["Ta", 4.353, 8.715, 26.004], ["Ta", 6.876, 0.061, 26.007], ["Ta", 4.036, 0.692, 26.006], ["Ta", 1.243, 1.516, 26.007], ["Ta", 9.044, 2.248, 26.008], ["Ta", 6.091, 2.915, 25.989], ["Ta", 3.226, 3.661, 26.007], ["Ta", 0.354, 4.376, 25.989], ["Ta", -2.573, 5.023, 26.01], ["Ta", 5.19, 5.805, 26.005], ["Ta", 2.323, 6.519, 25.986], ["Ta", -0.519, 7.155, 25.987], ["Ru", 6.074, 1.406, 28.271], ["Ru", 2.159, 8.277, 28.27], ["Ru", 3.454, 5.949, 28.266], ["Ru", 4.792, 3.688, 28.27], ["Ru", 3.368, 1.453, 28.32], ["Ru", -0.58, 8.419, 28.267], ["Ru", 0.724, 6.019, 28.251], ["Ru", 1.961, 3.645, 28.267], ["Ru", 0.597, 1.323, 28.415], ["Ru", -3.28, 8.474, 28.413], ["Ru", -1.951, 6.131, 28.269], ["Ru", -0.706, 3.686, 28.268], ["Ru", 8.723, 1.288, 28.321], ["Ru", 4.852, 8.26, 28.414], ["Ru", 6.189, 6.012, 28.318], ["Ru", 7.408, 3.658, 28.271], ["Ru", 4.746, 2.151, 30.438], ["Ru", 0.754, 9.109, 30.428], ["Ru", 2.071, 6.765, 30.437], ["Ru", 3.384, 4.448, 30.427], ["Ru", 2.028, 2.158, 30.473], ["Ru", -1.932, 9.15, 30.477], ["Ru", -0.597, 6.814, 30.437], ["Ru", 0.695, 4.478, 30.437], ["Ru", -0.661, 2.153, 30.478], ["Ru", -4.645, 9.119, 30.526], ["Ru", -3.273, 6.82, 30.472], ["Ru", -1.968, 4.499, 30.427], ["Ru", 7.431, 2.136, 30.437], ["Ru", 3.416, 9.079, 30.473], ["Ru", 4.764, 6.753, 30.477], ["Ru", 6.102, 4.469, 30.436], ["Ru", 6.093, 1.365, 32.571], ["Ru", 2.068, 8.332, 32.578], ["Ru", 3.405, 6.004, 32.579], ["Ru", 4.749, 3.696, 32.571], ["Ru", 3.407, 1.379, 32.586], ["Ru", -0.605, 8.348, 32.579], ["Ru", 0.723, 6.019, 32.575], ["Ru", 2.055, 3.698, 32.578], ["Ru", 0.71, 1.379, 32.604], ["Ru", -3.288, 8.349, 32.604], ["Ru", -1.953, 6.026, 32.578], ["Ru", -0.63, 3.703, 32.58], ["Ru", 8.769, 1.36, 32.587], ["Ru", 4.748, 8.327, 32.604], ["Ru", 6.105, 6.013, 32.586], ["Ru", 7.439, 3.694, 32.571]]}, "run_times": ["r²SCAN relaxation of a bulk crystal, in our DFT code, 2 runs (2 atoms): 8 s each on 8 vCPUs (AMD EPYC).", "r²SCAN relaxation of the bulk crystals on their common plane lattice, in our DFT code (2 atoms): 31 s on 16 vCPUs (AMD EPYC).", "search for the stack's forms with the learned potentials PET-MAD-XS and PET-MAD, 2 runs (251 atoms): 1,197 to 1,752 s each on 16 vCPUs (AMD EPYC, Intel Xeon).", "r²SCAN relaxation of the stack, in our DFT code, 3 runs (250 to 251 atoms): 99 to 130 s each on one H200.", "r²SCAN relaxation of the stack, in our DFT code (251 atoms): 114 s on one H100.", "r²SCAN single point of a strained bulk crystal, in our DFT code (2 atoms): 19 s on 16 vCPUs (AMD EPYC).", "r²SCAN single point, in our DFT code, 3 runs (80 to 251 atoms): 47 to 385 s each on one H200.", "r²SCAN relaxation of one of the parted halves, in our DFT code, 2 runs (80 to 171 atoms): 20 to 26 s each on one H200.", "PBEsol relaxation of a bulk crystal, in our DFT code (2 atoms): 10 s on 8 vCPUs (AMD EPYC).", "PBEsol single point, in our DFT code, 3 runs (80 to 251 atoms): 26 to 125 s each on one H200.", "RPBE relaxation of a bulk crystal, in our DFT code (2 atoms): 10 s on 8 vCPUs (AMD EPYC).", "RPBE single point, in our DFT code, 3 runs (80 to 251 atoms): 27 to 114 s each on one H200.", "r²SCAN transmission in our DFT code, 2 runs (427 atoms): 318 to 1,012 s each on one H200.", "PBEsol transmission in our DFT code, 2 runs (427 atoms): 285 to 994 s each on one H200.", "LAK transmission in our DFT code, 2 runs (427 atoms): 346 to 1,552 s each on one H200."]}